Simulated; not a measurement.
{"formula": "CuCoMn4S8", "space_group": "F-43m", "property": "Bader charges", "method": {"name": "r²SCAN, with Bader's analysis of the density", "program": "our DFT code", "known_error": "In our tests on over 100 crystals, our DFT code's and VASP's mean charges of an element differed by 0.01 e in the median, and by about 0.3 e at most, in perchlorates, where our DFT code's match a calculation with all the electrons."}, "notes": ["A Bader charge is not an oxidation state: in a salt it's usually smaller, and in an alloy it also counts how the atoms share the space.", "Our own script averages the atoms' charges, and gives any maximum of the density on a bond between two like atoms of a non-metal or metalloid to those atoms.", "Electrons between the atoms, as in an electride, count as an atom's unless the density has a maximum there.", "The remaining notes are on the crystal's structure and ground state.", "Without a U, r²SCAN can turn an insulating sulfide or selenide with moments into a metal, as r²SCAN did GaV₄S₈ in our tests, though most such metals had no gap in HSE06 either.", "r²SCAN can give a metal moments that are too large, or that the real one lacks, and can choose the wrong order."], "values": {"mean_charges_e": {"Cu": 0.63, "Co": 0.88, "Mn": 1.33, "S": -0.86}, "mean_basin_volumes_Å3": {"Cu": 13.3, "Co": 12.7, "Mn": 9.7, "S": 22.2}}, "structure": {"cell": {"a": 9.899}, "sites": [["Cu", "4a", 0, 0, 0], ["Co", "4c", 0.25, 0.25, 0.25], ["Mn", "16e", 0.6254, 0.6254, 0.6254], ["S", "16e", 0.38, 0.38, 0.38], ["S", "16e", 0.8687, 0.8687, 0.8687]], "relaxed_in": "r²SCAN", "starting_structure": "a calculated one, made by putting other elements into a structure from the Materials Project or the Crystallography Open Database and relaxing it with the learned potential PET-OMat"}, "ground_state": {"method": "r²SCAN", "program": "our DFT code", "energy_above_hull_meV_per_atom": 5, "magnetic_order": "ferrimagnetic"}, "run_times": {"this_property": ["Our DFT code, r²SCAN single point with Bader charges (14 atoms, 7×7×7 k-mesh, spin-polarised): 84 s on 4 vCPUs (AMD EPYC)."]}}